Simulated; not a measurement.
{"property": "binding energies and charge levels of a defect pair", "host": "crystalline InGaZnO₄, with Ga and Zn ordered in rows", "formula": "InGaZnO4", "space_group": "P2/m", "defect": "Al on a site of Zn next to a vacancy of In", "symbol": "Al_Zn–v_In", "method": "The defects' values and the gaps are calculated by DFT, and not measured. The main ones are the hybrid HSE06's, with PBE0's and r²SCAN's beside them where those were obtained. The program is the DFT code, a plane-wave PAW code, at 420 eV, with one mean-value k-point in each supercell. In every functional the cell is held at r²SCAN's lattice, and the host's sites and the distances between them are r²SCAN's. At each charge r²SCAN relaxed many starts in the small cell (sites, bonds made or broken, spins and random moves), and the best of those in the main cell. HSE06 then relaxed the best few at the charges that might be stable, with further starts where a carrier might settle on one atom. PBE0, whose gap is wider, relaxed HSE06's lowest states again. Charged cells have Kumagai and Oba's correction (Phys. Rev. B 89, 195205), by our own code, with the static permittivity. Band edges are the perfect crystal's in the same functional, a hybrid's from a coarse mesh plus r²SCAN's change to a fine one, and they aren't shifted to the measured gap. As a check of the size, r²SCAN's lowest structures were relaxed again in the large cell. There is no spin–orbit coupling, dispersion term or vibrational energy. Each run's spin is collinear and fixed. Open shells with no net spin were tried only on dangling bonds in a covalent crystal, or where some moments had turned over by themselves. Holes on separate anions were mostly tried only with parallel spins, so their net spin is undecided.", "known_error": "Against 60 measured levels of pairs, most of them in Si and none a deep one in an oxide, this method's HSE06 missed by 0.09 eV on average and by at most 0.42, so close levels or spins may be in the wrong order, and 14 of the 60 came out metastable or at or beyond a band's edge. Against 18 measured binding energies HSE06 missed by 0.21 eV on average and by at most 0.74, nearly always binding too strongly. Other functionals' values weren't checked against measurements. Levels in wide-gap oxides and nitrides are probably less sure, since they move with the share of exact exchange. The large cell moved about 95% of r²SCAN's levels and bindings by 0.09 eV or less, though it tends to move a layered host's further. Searching 61 defects again, with three times the random moves, found a lower state in HSE06 for 5 of them, by 0.2 to 0.5 eV, and at 7 of 183 stable charges.", "definitions": "The two parts are nearest neighbours of their kinds of site, and an interstitial lies beside its partner or on an atom beside it. A binding energy is the separate parts' energy less the pair's, so it's positive where they attract. At a fixed charge the parts share it in the cheapest way that their counted states allow, which may leave a hole (h⁺) or an electron (e⁻) to the crystal. At a given Fermi level each has its own stable charge, and electrons come and go at that level. A neutral defect is the lowest of its neutral state and its charged ones with their carriers given to the crystal, at the band's edge or self-trapped. Each charge has the lowest sites, shape and spin that were found for it, so a level may join states on unlike sites. Levels are thermodynamic. Stable charges, structures and unlabelled values are HSE06's. A level at or just beyond an edge is of a localised state, and may lie inside the real gap, above all where HSE06's is too narrow. Another functional's values are for the same charges, from its own valence band, and may lie outside its own gap. They're left out where no such state was obtained in it, or its lowest isn't counted. A state isn't counted if a carrier has over 30% of its weight spread on the far half of the atoms, so shallow, hydrogen-like levels are missing, and such a donor or acceptor shows as charged across the gap. Nor is one in which the host breaks down at an extreme charge, by joining its anions with more holes than the parts bring or by further atoms leaving their sites, though most that have a milder charge's shape do count, as do most pairs with v_O at +2. Such states weren't searched in full. A state's energy is its cell's less the perfect cell's, with its electrons exchanged at the valence band's top and no reservoir for its atoms. Its nearest atoms are in Å from its middle. An atom's moment is the spin in its share of the cell, which can be a neighbour's dangling bond's. A small v is a vacancy.", "notes_with_values_in_HSE06_unless_they_name_another_method": ["Some of these results are doubtful; see the notes after them."], "band_gap_eV": {"HSE06": 2.98, "PBE0": 3.68, "r2SCAN": 1.78}, "binding_energies": {"at_fixed_charge": [{"reaction": "Al_Zn(+1) + v_In(0) → Al_Zn–v_In(+1)", "binding_eV": {"HSE06": 0.22, "PBE0": 0.22}}, {"reaction": "Al_Zn(+1) + v_In(-2) → Al_Zn–v_In(-1)", "binding_eV": {"HSE06": 0.76, "PBE0": 0.75, "r2SCAN": 0.7, "r2SCAN_in_the_large_cell": 0.68}}, {"reaction": "Al_Zn(+1) + v_In(-3) → Al_Zn–v_In(-2)", "binding_eV": {"HSE06": 0.94, "PBE0": 0.94, "r2SCAN": 0.95, "r2SCAN_in_the_large_cell": 0.94}}], "by_fermi_level_in_HSE06": [{"fermi_level": "the valence band's top", "reaction": "Al_Zn(+1) + v_In(0) → Al_Zn–v_In(+1)", "doubt": "Undecided, since in HSE06 it would move by +0.3 eV with the rearranged states that aren't counted.", "binding_eV": {"HSE06": 0.22}}, {"fermi_level": "mid-gap", "reaction": "Al_Zn(+1) + v_In(-3) → Al_Zn–v_In(-2)", "binding_eV": {"HSE06": 0.94}}, {"fermi_level": "the conduction band's bottom", "reaction": "Al_Zn(+1) + v_In(-3) → Al_Zn–v_In(-2)", "binding_eV": {"HSE06": 0.94}}], "between_neutral_defects_in_HSE06": {"binding_eV": {"HSE06": 1.72}, "with_their_carriers_in_the_crystal": ["Al_Zn(+1)"]}, "further_apart_in_r2SCAN": {"charge": -2, "about": "Some pairings beyond nearest neighbours, on the nearest pair's kinds of site, each relaxed once at its spin, with no search. A negative energy means that it's bound more strongly.", "pairings": [{"sites_apart_Å": 4.85, "energy_above_the_nearest_pair_eV": {"r2SCAN": 0.16}}, {"sites_apart_Å": 4.86, "energy_above_the_nearest_pair_eV": {"r2SCAN": 0.13}}]}}, "stable_charges_in_HSE06": [1, -1, -2], "charge_transition_levels": [{"transition": "(+1/-1)", "above_valence_band_eV": {"HSE06": 1.11, "PBE0": 1.49}, "below_conduction_band_in_HSE06_eV": 1.87}, {"transition": "(-1/-2)", "above_valence_band_eV": {"HSE06": 1.26, "PBE0": 1.65, "r2SCAN": 0.45, "r2SCAN_in_the_large_cell": 0.45}, "below_conduction_band_in_HSE06_eV": 1.72}], "levels_of_metastable_charges_between": [{"transition": "(+1/0)", "above_valence_band_eV": {"HSE06": 1.48}, "below_conduction_band_in_HSE06_eV": 1.5}, {"transition": "(0/-1)", "above_valence_band_eV": {"HSE06": 0.74}, "below_conduction_band_in_HSE06_eV": 2.25}], "parts_alone": {"Al_Zn": {"stable_charges_in_HSE06": [1], "charge_transition_levels": []}, "v_In": {"stable_charges_in_HSE06": [0, -2, -3], "charge_transition_levels": [{"transition": "(0/-2)", "above_valence_band_eV": {"HSE06": 1.38, "PBE0": 1.76, "r2SCAN": 0.25, "r2SCAN_in_the_large_cell": 0.26}, "below_conduction_band_in_HSE06_eV": 1.6}, {"transition": "(-2/-3)", "above_valence_band_eV": {"HSE06": 1.45, "PBE0": 1.84, "r2SCAN": 0.7, "r2SCAN_in_the_large_cell": 0.71}, "below_conduction_band_in_HSE06_eV": 1.53}], "levels_of_metastable_charges_between": [{"transition": "(0/-1)", "above_valence_band_eV": {"HSE06": 1.49, "PBE0": 1.86, "r2SCAN": 0.08, "r2SCAN_in_the_large_cell": 0.11}, "below_conduction_band_in_HSE06_eV": 1.49}, {"transition": "(-1/-2)", "above_valence_band_eV": {"HSE06": 1.27, "PBE0": 1.66, "r2SCAN": 0.43, "r2SCAN_in_the_large_cell": 0.41}, "below_conduction_band_in_HSE06_eV": 1.71}]}}, "states": [{"method": "HSE06", "charge": 1, "stable_for_fermi_levels_eV": [0.0, 1.11], "net_spin_μB": 1, "structure": "One O lies between the sites, with 1 O at 1.30 Å, 1 Zn at 2.23 Å and 1 In at 2.39 Å. One O lies between the sites, with 1 O at 1.30 Å and 1 In at 2.39 Å. One Al lies on a 5-fold site of Zn, with 4 O at 1.78 to 1.85 Å. A 6-fold site of In is empty, 1.80 Å from the O, 1.79 Å from the O and 3.47 Å from the Al. A 4-fold site of O is empty, 1.01 Å from the O, 2.29 Å from the O and 4.34 Å from the Al. A 4-fold site of O is empty, 2.34 Å from the O, 1.06 Å from the O and 5.46 Å from the Al. Its largest moments, in μB, are 0.49 on O and 0.47 on O.", "energy_eV": {"HSE06": 8385.111}, "of_which_Kumagai_Oba_correction_eV": -0.109, "nearest_atoms": ["O 0.73 -0.02 -0.93", "O 0.09 1.10 -0.93", "Al -0.60 -1.94 3.14", "O -0.62 -2.14 1.37", "O -0.53 -0.17 3.48", "O 0.97 -2.79 3.46", "O -2.19 -2.84 3.47", "Zn 0.95 -0.93 -2.95", "Zn -0.63 1.79 -2.96", "O -2.39 1.01 1.20", "In 1.14 2.81 0.37", "In 2.74 0.07 0.36", "O -0.53 -1.91 5.47", "In -2.41 2.85 0.37", "In 0.97 -3.01 0.43", "O -2.51 -1.14 -0.98", "O 1.35 1.09 1.51", "O -0.60 3.67 1.30", "O 2.60 -1.88 1.31", "O -0.79 -0.12 -3.27", "O 2.68 0.02 -2.96", "O 1.05 2.81 -2.96", "O 2.79 1.94 -0.84", "O -2.29 2.75 -3.00", "O 0.94 -2.85 -3.03"], "next_state_found": {"method": "HSE06", "higher_by_eV": {"HSE06": 0.15}, "net_spin_μB": 1, "structure": "One O lies between the sites, with 1 O at 1.30 Å and 1 In at 2.18 Å. One Al lies on a 5-fold site of Zn, with 4 O at 1.75 to 1.86 Å. A 6-fold site of In is empty, 1.52 Å from the O and 3.48 Å from the Al. A 4-fold site of O is empty, 1.72 Å from the O and 5.48 Å from the Al. The two empty sites are 2.17 Å apart. Those two atoms are 4.15 Å apart. Of the host's other atoms, these have drawn together: In–O from 3.38 to 2.34 Å. Its largest moments, in μB, are 0.52 on O and 0.42 on O."}}, {"method": "HSE06", "charge": 0, "stable_for_fermi_levels_eV": null, "net_spin_μB": 2, "structure": "One Al lies on a 5-fold site of Zn, with 5 O at 1.76 to 2.30 Å. A 6-fold site of In is empty, 3.55 Å from the Al. Its largest moments, in μB, are 0.93 on O and 0.93 on O.", "energy_eV": {"HSE06": 8386.595}, "of_which_Kumagai_Oba_correction_eV": 0}, {"method": "HSE06", "charge": -1, "stable_for_fermi_levels_eV": [1.11, 1.26], "net_spin_μB": 1, "structure": "One Al lies on a 5-fold site of Zn, with 4 O at 1.75 to 1.84 Å. A 6-fold site of In is empty, 3.54 Å from the Al. Its largest moments, in μB, are 0.93 on O.", "energy_eV": {"HSE06": 8387.332}, "of_which_Kumagai_Oba_correction_eV": 0.337, "nearest_atoms": ["Al 0.85 0.49 1.48", "O 1.02 0.59 -0.26", "O 2.40 -0.37 1.88", "O 0.87 2.27 1.87", "O -0.73 -0.42 1.75", "O 0.89 0.52 3.81", "O -2.65 -1.53 -2.60", "O -0.87 -2.59 -0.28", "O -2.68 0.53 -0.26", "O -0.82 1.64 -2.66", "O 1.01 -1.53 -2.68"], "next_state_found": {"method": "HSE06", "higher_by_eV": {"HSE06": 0.2}, "net_spin_μB": 1, "structure": "One Al lies on a 5-fold site of Zn, with 4 O at 1.75 to 1.86 Å. A 6-fold site of In is empty, 3.47 Å from the Al. Its largest moments, in μB, are 0.90 on O."}}, {"method": "HSE06", "charge": -2, "stable_for_fermi_levels_eV": [1.26, 2.98], "net_spin_μB": 0, "structure": "One Al lies on a 5-fold site of Zn, with 4 O at 1.75 to 1.84 Å. A 6-fold site of In is empty, 3.54 Å from the Al.", "energy_eV": {"HSE06": 8388.592}, "of_which_Kumagai_Oba_correction_eV": 0.912, "nearest_atoms": ["Al 0.85 0.49 1.47", "O 1.02 0.58 -0.26", "O 0.88 2.26 1.86", "O 2.40 -0.37 1.88", "O -0.73 -0.42 1.76", "O 0.90 0.52 3.82", "O -2.72 -1.56 -2.56", "O -0.81 1.66 -2.67", "O -0.86 -2.63 -0.26", "O -2.71 0.56 -0.23", "O 1.04 -1.54 -2.68"], "next_state_found": {"method": "HSE06", "higher_by_eV": {"HSE06": 0.18}, "net_spin_μB": 0, "structure": "One Al lies on a 5-fold site of Zn, with 4 O at 1.75 to 1.85 Å. A 6-fold site of In is empty, 3.46 Å from the Al."}}], "search": {"charges_tried": [-4, -3, -2, -1, 0, 1, 2], "r2SCAN_relaxations_in_the_small_cell": 360, "r2SCAN_relaxations_in_the_main_cell": 38, "HSE06_relaxations": 27}, "host_crystal": {"lattice": "relaxed in r²SCAN", "primitive_cell_Å": ["6.6339 0.0247 0.0277", "-1.6478 2.8541 0.0000", "1.6985 0.9806 8.6079"], "atoms_Å": ["Ga 1.6543 2.8578 0.0470", "In 1.6927 2.8800 5.5759", "Ga 0.0327 1.9216 2.4968", "O 1.6350 2.8467 2.2002", "O 0.0520 1.9327 0.3436", "O 6.6606 1.9428 4.4664", "O 5.0066 0.9878 6.7130", "Zn 1.6929 0.9774 8.5639", "In 5.0097 2.8923 5.5897", "Zn 3.3403 1.9285 2.5878", "O 5.0529 2.9173 2.3209", "O 3.2680 1.8868 0.2505", "O 3.3670 1.9440 4.5695", "O 1.6662 0.9620 6.5822"], "static_permittivity_in_r2SCAN_xx_yy_zz": [9.2, 9.1, 17.2], "supercells": {"small": {"atoms": 84, "nearest_image_Å": 9.9}, "main": {"atoms": 168, "nearest_image_Å": 13.2, "matrix": [[-2, -3, 1], [0, 3, -1], [-1, -3, -1]], "k_point": [0.147, 0.187, -0.292]}, "large": {"atoms": 336, "nearest_image_Å": 17.3}}}, "notes_on_the_results": {"notes_with_values_in_HSE06_unless_they_name_another_method": ["Al_Zn–v_In(+1) is metastable: in r²SCAN the same atoms are 0.87 eV lower as another defect, which isn't counted and wasn't itself searched. There: One O lies between the sites, with 1 O at 1.33 Å and 1 In at 2.34 Å. One Zn lies on a 6-fold site of In, with 5 O at 2.00 to 2.18 Å. One Al lies on a 5-fold site of Zn, with 4 O at 1.76 to 1.84 Å. A 5-fold site of Zn is empty, 1.33 Å from the O, 3.72 Å from the Zn and 3.28 Å from the Al. A 4-fold site of O is empty, 1.29 Å from the O, 2.37 Å from the Zn and 3.79 Å from the Al. The two empty sites are 1.98 Å apart. Its largest moments, in μB, are 0.53 on O and 0.34 on O.", "Al_Zn–v_In(+1) has more of the host's atoms off their sites than at -2, so its further carriers may be held by the rearranged host as much as by the defect.", "Al_Zn–v_In(0) is metastable: in r²SCAN the same atoms are 0.36 eV lower as another defect, which isn't counted and wasn't itself searched. There: One O lies between the sites, with 1 O at 1.49 Å and 1 In at 2.12 Å. One Zn lies on a 6-fold site of In, with 5 O at 2.02 to 2.16 Å. One Al lies on a 5-fold site of Zn, with 4 O at 1.76 to 1.84 Å. A 5-fold site of Zn is empty, 1.42 Å from the O, 3.68 Å from the Zn and 3.29 Å from the Al. A 4-fold site of O is empty, 1.19 Å from the O, 2.34 Å from the Zn and 3.81 Å from the Al. The two empty sites are 1.98 Å apart.", "Al_Zn–v_In(0) has another spin within 0.1 eV, so its spin is undecided.", "In HSE06, for Fermi levels from 0.00 to 0.93 eV, the atoms of Al_Zn–v_In are lowest at the charge +2, by up to 0.93 eV, with an atom on or near another's site. That is taken as another defect and isn't counted, so the charges that are given as stable there are only metastable. There: One O lies 0.82 Å from a 6-fold site of In, with 2 O at 1.42 to 1.44 Å. One Al lies on a 5-fold site of Zn, with 5 O at 1.77 to 2.15 Å. A 4-fold site of O is empty, 2.26 Å from the O and 5.60 Å from the Al. Those two atoms are 4.12 Å apart.", "In r²SCAN, at some Fermi levels, the atoms of Al_Zn–v_In are lower as another defect of charge +1, which isn't counted. There: One O lies between the sites, with 1 O at 1.33 Å and 1 In at 2.34 Å. One Zn lies on a 6-fold site of In, with 5 O at 2.00 to 2.18 Å. One Al lies on a 5-fold site of Zn, with 4 O at 1.76 to 1.84 Å. A 5-fold site of Zn is empty, 1.33 Å from the O, 3.72 Å from the Zn and 3.28 Å from the Al. A 4-fold site of O is empty, 1.29 Å from the O, 2.37 Å from the Zn and 3.79 Å from the Al. The two empty sites are 1.98 Å apart. Its largest moments, in μB, are 0.53 on O and 0.34 on O.", "Al_Zn–v_In(+2) has a state in which atoms of the host have joined or left their sites to take the further holes, which isn't counted. It would lie under the less positive charges for a Fermi level below 0.31 eV.", "v_In(0) has more of the host's atoms off their sites than at -3, so its further carriers may be held by the rearranged host as much as by the defect.", "v_In(+1) has a state in which atoms of the host have joined or left their sites to take the further holes, which isn't counted. It would lie under the less positive charges for a Fermi level below 0.60 eV."]}, "run_times": ["search of many r²SCAN relaxations, four at a time, in the small cell, 12 runs (83 to 84 atoms): 792 to 2,908 s each on 16 vCPUs (AMD EPYC).", "r²SCAN relaxation, in the main cell, 41 runs: 82 to 441 s each on 8 vCPUs (AMD EPYC, Intel Xeon).", "HSE06 band edges, in the primitive cell (14 atoms): 20 s on 32 vCPUs (AMD EPYC).", "r²SCAN band edges, in the primitive cell, 2 runs (14 atoms): 8 to 75 s each on 32 vCPUs (AMD EPYC).", "HSE06 relaxation, in the main cell, 28 runs: 7 to 36 s each on one H100.", "r²SCAN relaxation, in the large cell: 64 s on 32 vCPUs (AMD EPYC).", "r²SCAN relaxation, in the large cell, 3 runs: 8 to 13 s each on one H100.", "PBE0 relaxation, in the main cell, 4 runs: 7 to 13 s each on one H100.", "PBE0 band edges, in the primitive cell (14 atoms): 19 s on 32 vCPUs (AMD EPYC)."]}